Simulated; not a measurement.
{"material": "Pb(111) on CoSi(001) (FeSi structure)", "family": "metal films on silicides and a germanide", "design": {"metal": "Pb(111)", "substrate": "CoSi(001)"}, "interface": "Pb(111) on CoSi(001) (FeSi structure)", "metal_structure": "fcc", "model": "A clean film on a clean face, at 0 K. It is strained to a common cell with at least six of its atoms to a layer, and never to a smaller one or a multiple of that, even where the two lattices match, so it usually meets the face at many different sites. The work of adhesion is the work to part them, or twice the metal's surface energy if that is less. The contact angle follows from it by the Young–Dupré equation.", "method": "r²SCAN+rVV10 with PAW at 450 eV, in the DFT code. The learned potential PET-MAD searched for the face's reconstruction and the film's placing, and DFT relaxed the lowest that it found, with the ceramic's lower half held and the film's outer layers rigid. There is no dipole correction. Each material's crystal and surface energy, and an insulator's band edges, were calculated once beforehand, and aren't among this design's timed runs.", "check_against_measurements": {"summary": "No measurement of wetting was found for these crystals, so the values are unchecked. On insulating oxides and halides, the same method's changes were 0.73 J/m² off, against 0.84 for predicting none.", "properties": {}}, "work_of_adhesion_J_per_m2": 0.93, "work_to_part_J_per_m2": 1.62, "work_to_part_before_sides_relax_J_per_m2": 1.89, "work_to_part_by_PET_MAD_J_per_m2": 1.29, "given_back_as_sides_relax_J_per_m2": {"film": 0.19, "ceramic": 0.08}, "contact_angle_degrees": 0, "metal_surface_energy_J_per_m2": 0.47, "ceramic_surface_energy_mean_of_both_faces_J_per_m2": 2.4, "first_layer_above_highest_ceramic_atom_angstrom": 2.2, "first_layer_to_nearest_ceramic_atom": {"Pb–Co": {"least_angstrom": 2.7, "mean_angstrom": 2.82, "film_atoms": 9, "film_atoms_near_the_least": 9, "near_means_within_angstrom": 0.35}, "Pb–Si": {"least_angstrom": 2.84, "mean_angstrom": 3.0, "film_atoms": 9, "film_atoms_near_the_least": 8, "near_means_within_angstrom": 0.35}}, "in_the_top_angstrom_of_a_cell_of_the_bare_face": "2 Si and 2 Co", "area_angstrom2": 95.7, "film_principal_strains": [0.0199, -0.0186], "angle_as_laid_between_film_shortest_in_plane_bond_and_face_shortest_repeat_degrees": 15.9, "k_mesh": [4, 2, 1], "crystals": ["CoSi is indexed in P213, with a = 4.376 Å, as DFT relaxed it. It started from the Crystallography Open Database's entry 1010036, which PET-MAD relaxed first."], "structure_relaxed_by_PET_MAD": {"cell_angstrom": [[4.376, 4.376, 0.0], [-8.751, 13.127, 0.0], [0.0, 0.0, 29.504]], "elements": ["Co", "Co", "Co", "Co", "Co", "Si", "Si", "Si", "Si", "Si", "Si", "Si", "Si", "Si", "Si", "Co", "Co", "Co", "Co", "Co", "Co", "Co", "Co", "Co", "Co", "Si", "Si", "Si", "Si", "Si", "Si", "Si", "Si", "Si", "Si", "Co", "Co", "Co", "Co", "Co", "Co", "Co", "Co", "Co", "Co", "Si", "Si", "Si", "Si", "Si", "Si", "Si", "Si", "Si", "Si", "Co", "Co", "Co", "Co", "Co", "Co", "Co", "Co", "Co", "Co", "Si", "Si", "Si", "Si", "Si", "Si", "Si", "Si", "Si", "Si", "Co", "Co", "Co", "Co", "Co", "Pb", "Pb", "Pb", "Pb", "Pb", "Pb", "Pb", "Pb", "Pb", "Pb", "Pb", "Pb", "Pb", "Pb", "Pb", "Pb", "Pb", "Pb", "Pb", "Pb", "Pb", "Pb", "Pb", "Pb", "Pb", "Pb", "Pb", "Pb", "Pb", "Pb", "Pb", "Pb", "Pb", "Pb", "Pb", "Pb"], "positions_angstrom": [[-0.494, 11.359, 5.547], [-4.87, 11.359, 5.547], [-4.87, 15.735, 5.547], [-0.494, 2.608, 5.547], [-0.494, 6.984, 5.547], [-2.69, 10.552, 5.5], [-2.69, 14.927, 5.5], [1.685, 1.8, 5.5], [1.685, 6.176, 5.5], [-2.69, 6.176, 5.5], [-0.43, 9.167, 6.126], [-4.805, 9.167, 6.126], [-4.805, 13.543, 6.126], [3.946, 4.792, 6.126], [-0.43, 4.792, 6.126], [-2.654, 12.703, 6.346], [-7.03, 12.703, 6.346], [1.721, 3.952, 6.346], [1.721, 8.328, 6.346], [-2.654, 8.328, 6.346], [-1.749, 10.467, 7.622], [-6.125, 10.467, 7.622], [-6.125, 14.842, 7.622], [2.627, 6.091, 7.622], [-1.749, 6.091, 7.622], [-3.975, 11.342, 7.635], [-3.975, 15.718, 7.635], [0.401, 2.591, 7.635], [0.401, 6.967, 7.635], [-3.975, 6.967, 7.635], [-1.778, 12.717, 8.458], [-6.154, 12.717, 8.458], [2.598, 3.966, 8.458], [-1.778, 3.966, 8.458], [-1.778, 8.342, 8.458], [-3.92, 9.207, 8.503], [-3.92, 13.583, 8.503], [0.456, 0.456, 8.503], [0.456, 4.831, 8.503], [0.456, 9.207, 8.503], [-0.458, 11.401, 9.772], [-4.838, 11.395, 9.767], [-4.841, 15.772, 9.774], [-0.46, 2.648, 9.775], [-0.463, 7.024, 9.772], [-2.597, 10.514, 9.833], [-6.984, 10.517, 9.823], [1.767, 1.769, 9.837], [1.776, 6.137, 9.835], [-2.61, 6.149, 9.829], [-0.394, 9.16, 10.668], [-4.768, 9.151, 10.651], [-4.772, 13.534, 10.653], [3.974, 4.777, 10.663], [-0.389, 4.784, 10.649], [-2.648, 12.644, 10.677], [-7.023, 12.644, 10.666], [1.726, 3.892, 10.694], [1.732, 8.272, 10.672], [-2.646, 8.272, 10.686], [-1.717, 10.487, 11.948], [-6.104, 10.47, 11.933], [-6.092, 14.853, 11.962], [2.655, 6.103, 11.954], [-1.715, 6.114, 11.942], [-3.965, 11.334, 12.07], [-3.967, 15.713, 12.112], [0.436, 2.579, 12.151], [0.401, 6.978, 12.083], [-3.95, 6.964, 12.155], [-1.672, 12.688, 12.78], [-6.08, 12.648, 12.748], [2.672, 3.941, 12.837], [-1.663, 3.921, 12.734], [-1.716, 8.332, 12.822], [-3.886, 9.183, 12.855], [-3.893, 13.525, 12.862], [-8.259, 13.518, 12.834], [0.487, 4.802, 12.876], [0.508, 9.15, 12.864], [-1.794, 5.944, 14.794], [1.643, 6.644, 14.832], [0.594, 3.489, 15.329], [-4.24, 8.265, 15.412], [-0.579, 9.303, 15.415], [-6.688, 10.576, 14.801], [-3.227, 11.453, 14.95], [-4.477, 17.637, 15.473], [-5.657, 14.391, 14.932], [-0.286, 7.25, 18.176], [-1.299, 3.864, 18.215], [2.118, 4.843, 18.176], [-2.764, 9.704, 18.275], [-3.67, 6.288, 18.322], [-5.154, 12.14, 18.104], [-1.802, 13.109, 18.186], [-7.554, 14.551, 18.352], [-4.159, 15.523, 18.213], [1.039, 8.626, 21.144], [0.067, 5.223, 21.144], [-0.906, 1.819, 21.144], [-1.392, 11.057, 21.144], [-2.364, 7.654, 21.144], [-3.823, 13.488, 21.144], [-4.795, 10.085, 21.144], [-6.254, 15.919, 21.144], [-7.226, 12.516, 21.144], [-1.878, 5.709, 24.004], [1.525, 6.681, 24.004], [0.553, 3.278, 24.004], [-4.309, 8.14, 24.004], [-0.906, 9.112, 24.004], [-6.74, 10.571, 24.004], [-3.337, 11.543, 24.004], [-4.795, 17.377, 24.004], [-5.768, 13.974, 24.004]]}, "structure_relaxed_by_DFT": {"cell_angstrom": [[4.376, 4.376, 0.0], [-8.751, 13.127, 0.0], [0.0, 0.0, 29.504]], "elements": ["Co", "Co", "Co", "Co", "Co", "Si", "Si", "Si", "Si", "Si", "Si", "Si", "Si", "Si", "Si", "Co", "Co", "Co", "Co", "Co", "Co", "Co", "Co", "Co", "Co", "Si", "Si", "Si", "Si", "Si", "Si", "Si", "Si", "Si", "Si", "Co", "Co", "Co", "Co", "Co", "Co", "Co", "Co", "Co", "Co", "Si", "Si", "Si", "Si", "Si", "Si", "Si", "Si", "Si", "Si", "Co", "Co", "Co", "Co", "Co", "Co", "Co", "Co", "Co", "Co", "Si", "Si", "Si", "Si", "Si", "Si", "Si", "Si", "Si", "Si", "Co", "Co", "Co", "Co", "Co", "Pb", "Pb", "Pb", "Pb", "Pb", "Pb", "Pb", "Pb", "Pb", "Pb", "Pb", "Pb", "Pb", "Pb", "Pb", "Pb", "Pb", "Pb", "Pb", "Pb", "Pb", "Pb", "Pb", "Pb", "Pb", "Pb", "Pb", "Pb", "Pb", "Pb", "Pb", "Pb", "Pb", "Pb", "Pb", "Pb"], "positions_angstrom": [[-0.494, 11.359, 5.547], [-4.87, 11.359, 5.547], [-4.87, 15.735, 5.547], [-0.494, 2.608, 5.547], [-0.494, 6.984, 5.547], [-2.69, 10.552, 5.5], [-2.69, 14.927, 5.5], [1.685, 1.8, 5.5], [1.685, 6.176, 5.5], [-2.69, 6.176, 5.5], [-0.43, 9.167, 6.126], [-4.805, 9.167, 6.126], [-4.805, 13.543, 6.126], [3.946, 4.792, 6.126], [-0.43, 4.792, 6.126], [-2.654, 12.703, 6.346], [-7.03, 12.703, 6.346], [1.721, 3.952, 6.346], [1.721, 8.328, 6.346], [-2.654, 8.328, 6.346], [-1.749, 10.467, 7.622], [-6.125, 10.467, 7.622], [-6.125, 14.842, 7.622], [2.627, 6.091, 7.622], [-1.749, 6.091, 7.622], [-3.975, 11.342, 7.635], [-3.975, 15.718, 7.635], [0.401, 2.591, 7.635], [0.401, 6.967, 7.635], [-3.975, 6.967, 7.635], [-1.778, 12.717, 8.458], [-6.154, 12.717, 8.458], [2.598, 3.966, 8.458], [-1.778, 3.966, 8.458], [-1.778, 8.342, 8.458], [-3.92, 9.207, 8.503], [-3.92, 13.583, 8.503], [0.456, 0.456, 8.503], [0.456, 4.831, 8.503], [0.456, 9.207, 8.503], [-0.454, 11.399, 9.792], [-4.832, 11.389, 9.789], [-4.834, 15.769, 9.792], [-0.455, 2.643, 9.794], [-0.457, 7.018, 9.79], [-2.602, 10.522, 9.842], [-6.984, 10.518, 9.839], [1.766, 1.774, 9.844], [1.774, 6.143, 9.843], [-2.612, 6.151, 9.838], [-0.396, 9.154, 10.667], [-4.769, 9.152, 10.662], [-4.775, 13.531, 10.659], [3.974, 4.774, 10.664], [-0.39, 4.783, 10.657], [-2.653, 12.657, 10.696], [-7.02, 12.656, 10.673], [1.726, 3.906, 10.702], [1.732, 8.282, 10.683], [-2.643, 8.281, 10.69], [-1.714, 10.474, 11.951], [-6.105, 10.462, 11.96], [-6.1, 14.851, 11.968], [2.658, 6.091, 11.96], [-1.722, 6.102, 11.958], [-3.957, 11.322, 12.106], [-3.972, 15.703, 12.107], [0.434, 2.568, 12.141], [0.402, 6.962, 12.093], [-3.951, 6.951, 12.141], [-1.67, 12.668, 12.788], [-6.078, 12.647, 12.748], [2.677, 3.933, 12.824], [-1.66, 3.901, 12.742], [-1.716, 8.315, 12.809], [-3.88, 9.164, 12.864], [-3.89, 13.523, 12.892], [-8.246, 13.504, 12.837], [0.49, 4.797, 12.901], [0.522, 9.133, 12.867], [-1.78, 5.95, 14.797], [1.611, 6.686, 14.892], [0.611, 3.427, 15.271], [-4.236, 8.28, 15.394], [-0.647, 9.393, 15.317], [-6.69, 10.598, 14.831], [-3.26, 11.557, 15.053], [-4.524, 17.58, 15.436], [-5.639, 14.374, 14.958], [-0.298, 7.312, 18.081], [-1.296, 3.928, 18.11], [2.034, 4.854, 18.083], [-2.85, 9.696, 18.204], [-3.71, 6.257, 18.26], [-5.168, 12.201, 17.982], [-1.861, 13.12, 18.082], [-7.602, 14.54, 18.272], [-4.195, 15.504, 18.206], [1.09, 8.645, 21.008], [0.117, 5.241, 21.008], [-0.855, 1.838, 21.008], [-1.341, 11.076, 21.008], [-2.314, 7.672, 21.008], [-3.772, 13.506, 21.008], [-4.744, 10.103, 21.008], [-6.203, 15.937, 21.008], [-7.175, 12.534, 21.008], [-1.827, 5.728, 23.868], [1.576, 6.7, 23.868], [0.604, 3.297, 23.868], [-4.258, 8.158, 23.868], [-0.855, 9.131, 23.868], [-6.689, 10.589, 23.868], [-3.286, 11.562, 23.868], [-4.744, 17.396, 23.868], [-5.717, 13.993, 23.868]]}, "work_of_adhesion_is_capped": "The calculated work to part is larger than the metal's own work of cohesion, so the work of adhesion is the latter. The work to part is the interface's, and a margin of under about 0.1 J/m² doesn't settle which would break first.", "run_times": ["search of a film's placings with PET-MAD (116 atoms): 125 s on 16 vCPUs (AMD EPYC).", "r²SCAN+rVV10 relaxation of a slab, 5 runs (36 to 116 atoms): 57 to 360 s each on 16 vCPUs (AMD EPYC, Intel Xeon)."]}